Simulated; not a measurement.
{"formula": "Ag3P11", "space_group": "Cm", "property": "orbital make-up of the electronic states", "method": {"name": "r²SCAN, with Löwdin's projections of the states", "program": "our DFT code", "known_error": "In our tests on 61 crystals, our DFT code and VASP agreed within 0.05 eV on a centre and 1 point on a share nine times in ten, but another choice of orbitals often changes a share by 10 to 60% of itself, and typically moves a centre by 0.1 eV, or by 0.3 for an early metal's d and 0.7 for a metal's p."}, "notes": ["Our DFT code projects the states on free atoms' orbitals, made orthogonal by Löwdin's method, and our own script averages over energy, so counts and shares are approximate.", "A shell's centre is the mean energy of the middle 80% of its filled states, over all its element's atoms, and its marks are the means around their 10% and 90% points. Its count includes its share of the bonds, so a formally empty shell has one too.", "Energies are from the valence-band top, and states are counted down to −12 eV, or −17 for P 3p. A shell may have gaps between its marks, so its centre is a mean and needn't be a level. Weight in a distant band can pull a mark far out, and the centre too.", "The shares of the highest filled and the lowest empty state are means over any states that are degenerate with them. Those within 0.3 eV can differ, since a flatter band nearby can outweigh that state.", "The rest of the states lies in shells that aren't named, such as most elements' outer s, or in no orbital, as between the atoms. Most metals' empty p shells aren't projected on, so their neighbours' counts and shares take in part of that weight."], "values": {"filled_shells": {"Ag 4d": {"electrons_per_atom": 9.8, "centre_eV": -4.59, "lower_mark_eV": -5.7, "upper_mark_eV": -2.8}, "P 3p": {"electrons_per_atom": 3.5, "centre_eV": -4.71, "lower_mark_eV": -10.4, "upper_mark_eV": -1.3}}, "shares_within_0.3_eV_of_the_valence_band_top_percent": {"P 3p": 72, "Ag 4d": 14, "the rest": 14}, "shares_within_0.3_eV_of_the_conduction_band_bottom_percent": {"P 3p": 68, "Ag 4d": 3, "the rest": 30}, "shares_of_the_highest_filled_state_percent": {"P 3p": 72, "Ag 4d": 14, "the rest": 14}, "shares_of_the_lowest_empty_state_percent": {"P 3p": 68, "Ag 4d": 2, "the rest": 30}}, "structure": {"cell": {"a": 13.048, "b": 7.585, "c": 6.637, "beta": 118.92}, "sites": [["Ag", "2a", 0, 0, 0], ["Ag", "2a", 0.2929, 0, 0.027], ["Ag", "2a", 0.5896, 0, 0.7993], ["P", "2a", 0.0839, 0, 0.7258], ["P", "2a", 0.4926, 0, 0.0499], ["P", "2a", 0.811, 0, 0.0413], ["P", "4b", 0.0217, 0.2443, 0.5283], ["P", "4b", 0.081, 0.2711, 0.2634], ["P", "4b", 0.2635, 0.3506, 0.4993], ["P", "4b", 0.334, 0.2774, 0.2689]], "relaxed_in": "r²SCAN", "starting_structure": "a measured one from the Crystallography Open Database"}, "ground_state": {"method": "r²SCAN", "program": "our DFT code", "energy_above_hull_meV_per_atom": 0, "magnetic_order": "none"}, "notes_on_the_results": {"notes": ["The remaining notes are on the crystal's structure and ground state.", "At its size, the gap in r²SCAN is typically 20 to 40% too narrow, by our tests, and can be under half the real one."]}, "run_times": {"this_property": ["Our DFT code, r²SCAN single point with density of states (14 atoms, 5×5×5 k-mesh, 810-point k-mesh for the density of states): 74 s on 16 vCPUs (Intel Xeon)."]}}